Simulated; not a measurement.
{"material": "amorphous Ge₄₀Ga₂₅Se₃₅", "nominal_atomic_percent": {"Ga": 25.0, "Ge": 40.0, "Se": 35.0}, "how_its_cells_were_made": "A learned potential (a NEP) cooled 6 melts of about 100 atoms (starting temperature 1200 K) at 0.7 K/ps, under 0.3 GPa, and another, PET-MAD, annealed them. VASP, in r²SCAN+rVV10 without spin, then relaxed each glass's atoms and volume at 0 K. The melts were cooled under a load, which was chosen to bring six trial glasses near their measured densities. So fast a quench leaves more disorder than a real glass has, and the composition may really crystallise or unmix.", "cell": "Number 1 of 6. One cell's values scatter about the glass's.", "atoms_in_the_cell": {"Ga": 24, "Ge": 39, "Se": 34}, "structure": {"method": "A learned potential's quench, last relaxed in r²SCAN+rVV10 by our DFT code.", "cubic_cell_side_angstrom": 13.349, "positions_angstrom": {"Ga": [[2.47, 3.79, 6.97], [1.32, 8.5, 8.71], [6.9, 3.62, 5.5], [10.56, 5.19, 4.9], [6.85, 13.15, 12.35], [12.54, 12.7, 4.72], [5.3, 9.72, 1.26], [6.19, 2.04, 2.29], [12.45, 10.16, 1.87], [8.83, 0.65, 5.12], [7.46, 1.04, 8.73], [3.86, 12.3, 10.47], [4.29, 5.12, 7.91], [7.8, 10.67, 9.64], [12.51, 2.75, 7.8], [1.48, 2.1, 9.82], [9.83, 4.79, 9.11], [11.64, 3.58, 11.47], [0.07, 11.33, 11.56], [10.6, 6.05, 13.17], [7.97, 10.38, 4.41], [0.08, 1.94, 11.76], [7.67, 6.72, 7.74], [4.12, 13.16, 6.52]], "Ge": [[4.44, 12.04, 4.31], [12.77, 3.21, 1.8], [10.76, 0.05, 0.36], [2.38, 11.7, 12.34], [8.83, 11.99, 0.0], [13.22, 8.36, 6.73], [5.77, 11.91, 2.21], [8.62, 2.04, 3.02], [5.28, 4.89, 10.17], [4.31, 9.62, 4.83], [1.63, 4.82, 4.97], [12.01, 6.58, 3.37], [4.8, 9.34, 7.25], [3.86, 1.39, 10.08], [0.24, 3.01, 4.02], [2.39, 12.43, 2.97], [9.8, 9.78, 12.65], [10.75, 8.61, 2.76], [6.85, 8.03, 0.51], [2.94, 9.71, 0.34], [2.79, 0.08, 0.75], [1.23, 2.03, 0.52], [5.33, 2.85, 11.55], [5.15, 3.69, 0.68], [1.14, 0.73, 4.37], [4.64, 6.64, 11.85], [2.22, 1.32, 6.47], [10.5, 2.3, 1.37], [1.66, 6.1, 0.66], [12.64, 5.58, 1.19], [5.25, 0.42, 0.76], [5.33, 6.16, 0.82], [3.39, 6.66, 2.3], [1.5, 10.16, 2.32], [0.62, 7.06, 4.78], [11.77, 10.34, 7.48], [2.42, 8.41, 3.73], [9.3, 7.91, 0.83], [2.46, 7.67, 12.28]], "Se": [[0.37, 10.69, 5.73], [9.58, 3.77, 13.03], [9.62, 9.29, 10.34], [10.72, 12.88, 6.09], [7.23, 9.18, 7.62], [8.95, 12.6, 9.01], [5.23, 1.56, 8.05], [0.33, 10.81, 9.19], [8.47, 4.45, 3.75], [0.77, 4.29, 8.69], [6.27, 8.7, 3.81], [5.34, 2.1, 4.56], [8.25, 11.97, 2.42], [8.45, 2.43, 6.91], [5.96, 11.24, 11.18], [11.26, 5.93, 10.77], [2.65, 3.94, 13.2], [7.27, 12.21, 5.74], [11.9, 13.32, 11.56], [7.51, 1.83, 11.1], [0.79, 7.31, 10.7], [7.67, 5.61, 9.9], [12.22, 9.59, 12.83], [11.62, 3.01, 5.52], [6.48, 8.09, 11.49], [10.05, 6.26, 7.15], [3.72, 11.33, 8.12], [10.63, 2.55, 9.35], [6.0, 5.78, 6.26], [0.43, 0.69, 8.02], [3.63, 4.75, 3.65], [12.31, 12.61, 2.02], [3.76, 7.7, 8.59], [9.9, 9.12, 4.91]]}}, "density": {"method": "The volume that VASP's r²SCAN+rVV10 gave after the learned potential's quench.", "known_error": "It was about 4% under the measured density in 32 chalcogenide glasses and films.", "g_per_cm3": 5.02}, "thermal_conductivity": {"method": "Calculated by the harmonic theory of Allen and Feldman, in r²SCAN+rVV10 without spin, by our plane-wave PAW DFT code. That relaxed the cell's atoms again at its volume, to 0.003 eV/Å, and found its force constants by perturbation theory, at 420 eV and Γ. They were interpolated to 4×4×4 wavevectors, with the long-ranged forces of the Born charges. A mode's diffusivity sums its couplings to the others by the heat flux, and we gave that sum's delta function a Gaussian's standard deviation of 0.54 meV, which is four spacings of the lower half of the modes. The modes have Bose–Einstein statistics, and the structure is frozen at every temperature. Anharmonicity, the long free paths of sound waves, any electrons' heat and a film's interfaces are left out.", "known_error": "It usually reads low, and it failed its check on changes. For about 35 chalcogenide glasses and films at room temperature, it gave a median of about 0.75 of the measured value, and 0.6 to 1.15 for eight in ten. Most bulk selenides read about 0.7, as did Ge₂Sb₂Te₅, the best-measured film, while one laboratory's films and two Te-rich glasses mostly read high. It followed the changes among bulk Ge–Ga–Se glasses, but among like tellurides it did worse than assuming none. Other temperatures are unchecked, and many such glasses soften or crystallise below 600 K.", "at_300_k_w_per_m_k": 0.299, "along_x_y_and_z_at_300_k_w_per_m_k": [0.306, 0.304, 0.287], "by_temperature_w_per_m_k": {"100 K": 0.249, "150 K": 0.277, "200 K": 0.289, "250 K": 0.296, "300 K": 0.299, "400 K": 0.303, "500 K": 0.304, "600 K": 0.305}}, "dielectric_response": {"method": "Perturbation theory in r²SCAN+rVV10 by our DFT code, on one shifted k-point, with the ions' part from the harmonic modes at Γ. One soft mode can dominate that part in a cell.", "known_error": "These weren't checked against measurements, and defect levels in a quenched cell's gap can inflate them. In 99 chalcogenide cells the electronic constant was a median 6% above that of a method in VASP, and the static one 9%. In this cell, the program warned that the k-points may be too few for this response.", "electronic_dielectric_constant": 15.1, "static_dielectric_constant": 20.7, "mean_born_charges_e": {"Ga": 2.35, "Ge": 0.43, "Se": -2.15}}, "run_times": ["r²SCAN+rVV10 relaxation, perturbation theory with a field and Allen–Feldman sums in our DFT code (97 atoms): 1,106 s on 16 vCPUs (AMD EPYC)."]}